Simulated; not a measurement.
{"formula": "InNbO4", "space_group": "P2/c", "property": "point defect", "of": {"defect": "W on Nb's site"}, "method": {"name": "r²SCAN supercell at one k-point, searched from several starting structures in PBEsol, relaxed in VASP, given its energies by single points in our DFT code, corrected for its size, and set against HSE06's band edges, with VASP's changes of energy in a larger supercell of 240 atoms", "program": "VASP 6.6.1 for the supercells' structures, with our DFT code for their energies, our DFT code for the band edges and the permittivity, and pydefect 0.10.1 for the correction", "known_error": "Twenty donors' levels were 0.15 eV from measured ones on average, but the seven deeper than 0.1 eV were 0.4 off and the worst 1.4; formation energies were 0.5 eV off for Schottky and Frenkel pairs, nearly all in halides, and a like calculation of neutral oxygen vacancies was 0.8 eV off; those tests had no larger supercell. All those tests but the oxygen vacancies' had VASP's energies for the supercells, and not our DFT code's. The cells weren't relaxed again in our DFT code, which would usually change the energies only slightly. A capture's relaxation and emission peak are more sensitive to that."}, "notes": ["Charges from +1 to −3 were calculated, in a supercell of 96 atoms whose images lie 11.3 Å apart. There, at one mean-value k-point, away from Γ, VASP relaxed 25 defect structures with PBEsol, and then, with r²SCAN, the best at each charge that the defect held. A relaxation stops, often at its first step in the second functional, once it is predicted to gain under 4 meV more in the first or 8 meV in the second, and that gain is counted. One that runs out of steps may have up to 50 meV left. The size correction (after Kumagai and Oba) uses a static permittivity of 16 to 26 by axis.", "Where W has a partly filled d or f shell, its levels are less sure, since r²SCAN misplaces such a shell.", "Each charge's spin was chosen at a k-point that splits degenerate levels, and in PBEsol unless another came close there, so a higher one may be the true one. Only the nearest neighbours are listed, so longer bonds may be left out. In such a compound of Nb, HSE06's gap may be too wide as well as too narrow, and the levels' depths err with it. The edges' error also passes into the formation energies of charged states, and of those with a shallow or localised carrier.", "Spin–orbit coupling is left out, though it is strong in the 5d shell of W, so any level or spin that involves that shell is less sure.", "The remaining notes are on the crystal's structure and ground state.", "In a wide-gap oxide of Ti, V, Nb, Ta, Mo or W, the gap in r²SCAN is typically 0 to 15% below the measured edge of absorption, by our tests."], "caution": "Some of these results are doubtful; see the notes after them.", "values": {"host_band_gap_eV": 4.8, "stable_charges": [1, 0, -1], "transition_levels": [{"charges": "+1/0", "above_valence_band_eV": 3.86, "below_conduction_band_eV": 0.95, "kind": "electron localised at the defect"}, {"charges": "0/-1", "above_valence_band_eV": null, "below_conduction_band_eV": null}], "formation_energy_with_fermi_level_at_valence_band_top_eV": {"+1": -3.64, "0": 0.22, "-1": 5.01, "-2": 9.83}, "formation_energy_with_fermi_level_in_mid_gap_eV": -1.23, "growth_for_these_energies": {"favours_the_defect": "most", "chemical_potentials_from_elements_at_0_K_eV": {"W": -0.22, "Nb": -2.77}, "in_equilibrium_with": ["solid In₂O₃ from the Materials Project", "solid InO from Alexandria", "solid W₁₈O₄₉ from the Materials Project"]}, "unpaired_electrons": {"+1": 0, "0": 1, "-1": 2}}, "structure": {"cell": {"a": 4.858, "b": 5.798, "c": 5.153, "beta": 91.02}, "sites": [["In", "2e", 0, 0.1811, 0.25], ["Nb", "2f", 0.5, 0.6782, 0.25], ["O", "4g", 0.2403, 0.1188, 0.5985], ["O", "4g", 0.2851, 0.3974, 0.0615]], "relaxed_in": "r²SCAN", "starting_structure": "a measured one from the Crystallography Open Database"}, "ground_state": {"method": "r²SCAN", "program": "our DFT code", "energy_above_hull_meV_per_atom": 0, "magnetic_order": "none"}, "notes_on_the_results": {"notes": ["Aligned by the mean electrostatic potential, HSE06's valence-band top lies 0.73 eV below r²SCAN's, and its conduction-band bottom 0.35 eV above r²SCAN's, whose gap is 3.73 eV with the supercell's settings. Unless it is said below, a deep level stays put while those edges move, so its depth changes by that edge's shift.", "The formation energies and levels are from single points in our DFT code with r²SCAN, at the same k-point, on the structures that VASP relaxed: the perfect cell's and the defect's at charges of +1, 0, −1, −2 and −3, and also as the trapped electron distorts it. The elements' energies are our DFT code's too, as the chemical potentials are. The structures, the spins, the orbitals that decide which states count, the changes in the larger supercell and the relaxation that follows a capture are VASP's. So are r²SCAN's own gap and band edges above, and the energy by which the perfect crystal traps a carrier, which therefore compares only roughly with the energies here.", "With r²SCAN, VASP also relaxed the states that are stable or nearly so in a larger supercell, of 240 atoms whose images lie 15.5 Å apart, and corrected them likewise. That changed their energies by 0.00 eV at +1, −0.01 eV at 0, −0.01 eV at 0 with the electron trapped, −0.04 eV at −1 and +0.07 eV at −2. The results include those changes, while the structures, the relaxation that follows a capture and any other state's energy are the first cell's. Counting from the valence-band top, the first cell alone gave (+1/0) at 3.87 eV; (0/−2) unsettled at 4.77 eV.", "At the level (+1/0) the electron is localised on a single W (one with 6 O neighbours). Its energy is taken from the orbital that it fills, in the distorted cell with that orbital empty, since r²SCAN would spread it out, and moves with the conduction-band bottom from r²SCAN to HSE06. The level (0/−1) isn't settled, since if the localised electron comes out too deep, it comes out too near the conduction band. The crossing (+1/−1) doesn't depend on that, and lies 4.32 eV above the valence-band top.", "At a charge of +1, it has 6 O at 1.82 to 2.07 Å, where Nb had 6 O at 1.88 to 2.16 Å. At a charge of −1, with two unpaired electrons and 59% of the atoms' spin on one W, it has 6 O at 1.91 to 2.11 Å, where Nb had 6 O at 1.88 to 2.16 Å. At a charge of 0 the defect has the localised electron. 68% of its orbital is on one W. The W's 6 bonds to O, of 1.82 to 2.07 Å, lengthen by between 0.03 and 0.07 Å.", "No figures are given for its capture of a hole at a charge of 0, since the larger supercell changed the energies of the two charges, but the atoms' relaxation between them was calculated only in the smaller one.", "By this method an electron also traps itself in the perfect crystal, by 0.21 eV, so no more than the rest of its depth binds it to the defect.", "These numbers aren't settled, and are only for information. Counted from the valence-band top, the runs put the level (0/−1) at 4.78 eV.", "O₂ is taken as no richer than at 1000 K and 1 bar, and all else is at 0 K. With the Fermi level less than 3.64 eV above the valence-band top its energy is below zero, so it would form until it had pushed the Fermi level back."]}, "run_times": {"this_property": ["Our DFT code, r²SCAN single point, 8 runs: from 4 s (12 atoms, 72 k-points) to 1.8 min (96 atoms, 1 k-point, spin-polarised) on 4 vCPUs, summing to 9.6 min.", "Our DFT code, HSE06 single point with band energies (12 atoms, 36 k-points, bands at 12 k-points): 70 s on 16 vCPUs (AMD EPYC).", "Our DFT code, r²SCAN single point with band energies, 2 runs (12 atoms, 128 k-points): 10 s (bands at 4 k-points) and 17 s (bands at 18 k-points) on 4 vCPUs.", "Our DFT code, r²SCAN DFPT Γ-point phonons, permittivity and Born charges with their ground state (12 atoms, 72 k-points, further k-points of its own for the field's response): 79 s on 4 vCPUs (Intel Xeon Platinum 8375C).", "pydefect, finite-size charge corrections, 38 runs: 2 to 5 s each on 4 vCPUs, summing to 1.9 min.", "Its runs, timed or not, include those on the perfect crystal, and any on an element, but not those behind its hull of competing phases."]}}